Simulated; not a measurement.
{"formula": "GaSiPS", "space_group": "P3m1", "property": "lattice thermal conductivity", "of": {"temperature_K": 300}, "method": {"name": "the phonons' Boltzmann equation with three-phonon, four-phonon and isotope scattering, and wave-like tunnelling between branches, on forces from r²SCAN+rVV10", "program": "The DFT code, phono3py 4.13 and FourPhonon 1.3, with our own scripts for the force constants", "known_error": "In our test of r²SCAN+rVV10 near 300 K on 14 crystals of layers or chains, and none of molecules, it was typically a factor of 1.4 from the measured value, and mostly too high."}, "notes": ["The conductivity is a mean over directions, for the perfect lattice as it is at 0 K, whether or not that survives to this temperature.", "The force constants were fitted to the forces in 150 randomly displaced supercells, with Born charges found by perturbation theory with r²SCAN.", "Across weak bonds the value is the least sure: in three layered crystals, other random supercells moved it by 11 to 24%, and the ratio of the best direction to the worst by up to 37%.", "The strongest bonds set the cubic forces' share, which says little of a loosely held atom.", "The carriers' medians are weighted by the heat that each mode carries, and that of the free path needn't be the product of the other two. These medians follow whichever modes still carry the heat, so more scattering can raise them.", "The carriers' speed along a direction is only its part that way, and the figures that name no direction are of the mean.", "Branches are counted from the lowest at each wavevector.", "The phonons' mesh has 3,969 wavevectors, and a listed mode's share of the heat is that of all its equivalent wavevectors together. The modes nearest Γ also stand for the longer waves that the mesh misses, so their shares, and those of the lowest frequencies, depend on the mesh.", "The grains' walls are taken to scatter every phonon. The values by axis within one grain include tunnelling.", "The crystal is taken as perfectly ordered, and any mixing of its elements on one kind of site, as in a solid solution, would usually lower the conductivity, and greatly if their masses differ widely.", "Wavevectors q are in the reciprocal axes of the conventional cell.", "The remaining notes are on the crystal's structure and ground state.", "The gap in r²SCAN+rVV10 is typically 20 to 30% too narrow, by our tests."], "caution": "Some of these results are doubtful; see the notes after them.", "values": {"conductivity_W_per_m_K": 41, "conductivity_by_axis_W_per_m_K": {"a": 60, "b": 60, "c": 2.9}, "isotopically_pure_conductivity_W_per_m_K": 43, "conductivity_in_100_nm_grains_W_per_m_K": 16, "conductivity_by_axis_within_one_100_nm_grain_W_per_m_K": {"a": 24, "b": 24, "c": 1.0}, "frequency_below_which_heat_is_carried_in_100_nm_grains_cm-1": {"50%": 101, "90%": 189}, "percent_of_heat_by_the_lowest_three_branches_in_100_nm_grains": 58, "lattice_thermal_diffusivity_mm2_per_s": 25, "isochoric_heat_capacity_MJ_per_m3_K": 1.66, "heat_carriers": {"median_free_path_nm": 150, "median_speed_km_per_s": 3.2, "median_lifetime_ps": 52, "percent_of_heat_capacity_that_carries_half_the_heat": 3.3}, "heat_carriers_along_the_best_direction": {"median_speed_km_per_s": 2.7, "median_lifetime_ps": 52, "percent_of_heat_capacity_that_carries_half_the_heat": 2.1}, "heat_carriers_along_the_worst_direction": {"median_speed_km_per_s": 1.4, "median_lifetime_ps": 86, "percent_of_heat_capacity_that_carries_half_the_heat": 0.15}, "frequency_below_which_heat_is_carried_cm-1": {"50%": 79, "90%": 168}, "percent_of_heat_by_frequency_cm-1": {"0 to 40": 21, "40 to 60": 15, "60 to 80": 16, "80 to 100": 15, "100 to 120": 9, "120 to 140": 5, "140 to 160": 7, "160 to 180": 7, "180 to 200": 2, "over 200": 4}, "percent_of_heat_by_branch": {"1": 19, "2": 26, "3": 27, "4": 14, "5": 12, "6": 2, "7 to 12": 1}, "modes_that_carry_the_most_heat": [{"branch": 3, "at": "q = (1/21, 0, 0)", "equivalent_wavevectors": 6, "frequency_cm-1": 34, "speed_km_per_s": 6.4, "lifetime_ps": 170, "percent_of_heat": 2.6}, {"branch": 3, "at": "q = (1/21, 0, 1/9)", "equivalent_wavevectors": 6, "frequency_cm-1": 35, "speed_km_per_s": 6.1, "lifetime_ps": 220, "percent_of_heat": 2.6}, {"branch": 2, "at": "q = (0, 1/21, 1/9)", "equivalent_wavevectors": 6, "frequency_cm-1": 21, "speed_km_per_s": 3.8, "lifetime_ps": 360, "percent_of_heat": 1.6}, {"branch": 2, "at": "q = (1/21, 0, 0)", "equivalent_wavevectors": 6, "frequency_cm-1": 21, "speed_km_per_s": 4.0, "lifetime_ps": 260, "percent_of_heat": 1.6}, {"branch": 3, "at": "q = (0, 1/21, 1/9)", "equivalent_wavevectors": 6, "frequency_cm-1": 37, "speed_km_per_s": 6.2, "lifetime_ps": 110, "percent_of_heat": 1.4}, {"branch": 3, "at": "q = (1/21, 1/21, 1/9)", "equivalent_wavevectors": 12, "frequency_cm-1": 57, "speed_km_per_s": 5.4, "lifetime_ps": 90, "percent_of_heat": 1.3}, {"branch": 3, "at": "q = (1/21, 0, 2/9)", "equivalent_wavevectors": 6, "frequency_cm-1": 37, "speed_km_per_s": 5.2, "lifetime_ps": 130, "percent_of_heat": 0.9}, {"branch": 3, "at": "q = (1/21, 1/21, 0)", "equivalent_wavevectors": 6, "frequency_cm-1": 57, "speed_km_per_s": 5.5, "lifetime_ps": 110, "percent_of_heat": 0.9}], "heat_capacity_weighted_anharmonic_linewidth_percent_of_frequency": 0.42, "cubic_forces_at_classical_thermal_displacements_percent_of_harmonic": 16, "four_phonon_percent_of_heat_carrying_phonons_scattering": 9, "tunnelling_percent_of_conductivity": 0}, "structure": {"cell": {"a": 3.557, "c": 7.755}, "sites": [["Ga", "1a", 0, 0, 0], ["Si", "1a", 0, 0, 0.3084], ["P", "1b", "1/3", "2/3", 0.4357], ["S", "1c", "2/3", "1/3", 0.8618]], "relaxed_in": "r²SCAN+rVV10", "starting_structure": "a calculated one from the Alexandria database"}, "ground_state": {"method": "r²SCAN+rVV10", "program": "dft", "energy_above_hull_meV_per_atom": 86, "magnetic_order": "none"}, "notes_on_the_results": {"notes": ["The conductivity would be 12% higher without four-phonon scattering, and 12% lower in the relaxation-time approximation.", "Our own correction for the longest sound waves, which phono3py's mesh samples poorly, gives 5% of the conductivity.", "By the fitted force constants, the lowest optical mode at Γ is 92 cm⁻¹, moving the atoms mostly perpendicular to c, with 34% of its kinetic energy on P, 29% on Si and 27% on Ga; and the lowest mode of the waves that double the cell, at A, is 22 cm⁻¹, moving the atoms mostly perpendicular to c, with 46% of its kinetic energy on Ga, 20% on S, 18% on P and 16% on Si. Under 40 cm⁻¹ the fit can be off by tens of cm⁻¹, and can hide a weak instability. A mode can be low because its atoms are heavy, so these shares needn't show which atom is held most loosely.", "A separate calculation of its harmonic spectrum, by frozen waves, found no imaginary mode at its own wavevectors."]}, "run_times": {"this_property": ["Drawing of randomly displaced supercells: 1 s on 4 vCPUs (AMD EPYC).", "r²SCAN+rVV10 single point, 44 runs: from 4 s (28 atoms, 12 k-points) to 18 s (32 atoms, 36 k-points) on 16 vCPUs, summing to 7.3 min.", "r²SCAN+rVV10 single point, 110 runs: from 10 s (16 atoms, 18 k-points) to 29 s (32 atoms, 2×2×2 k-mesh) on 4 vCPUs (Intel Xeon), summing to 32 min.", "r²SCAN DFPT permittivity and Born charges with their ground state (4 atoms, 243 k-points, further k-points of its own for the field's response): 37 s on 4 vCPUs (Intel Xeon).", "phono3py and FourPhonon, phonon Boltzmann transport with three-phonon scattering and randomly sampled four-phonon processes, after a fit of force constants to given forces (4 atoms, 3,969 three-phonon q-points): 4.2 min on 16 vCPUs (Intel Xeon).", "Together these used 5.2 vCPU-hours."]}}